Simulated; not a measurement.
{"formula": "HoRh", "space_group": "Pm-3m", "property": "relaxed structure and ground state", "method": {"name": "RPBE", "program": "our DFT code", "in_general": "The crystal is relaxed with density functional theory in our DFT code, a plane-wave PAW code, using RPBE, a GGA functional, with spin. DFT starts from a learned potential's guess (PET-MAD or PET-OMat) where that lies near the starting structure, and from the starting structure too where the guess goes far. A few collinear magnetic orders are tried wherever a moment survives, and the relaxation keeps the starting symmetry unless such an order lowers it. All this is at 0 K, for perfectly ordered crystals, without zero-point energy, spin–orbit coupling, a Hubbard U or long-range dispersion forces.", "caveats": ["Holding 4f in the core can leave false steps in formation energy against La and Lu, which keep it in the valence. We haven't measured them in RPBE. A frozen 4f shell overstates the lanthanides' contraction. In our r²SCAN tests against measured cells, insulators' volumes were typically 2% too large with Pr or Nd and 1 to 2% too small with Dy to Tm, against 0.5% too large with Y, La or Lu.", "Our PAW files hold the 4f electrons of Ho in the core, as those of a trivalent ion, so its 4f moments and levels are left out unless a method treats that shell by name."]}, "notes": ["Ho is calculated as trivalent, with its 4f electrons held in the core, so their moment and levels are left out. Its PAW file is pslibrary's, regenerated by Quantum ESPRESSO 7.5's atomic code with an added f projector that was set by agreement with VASP.", "Holding 4f in the core can leave false steps in formation energy against La and Lu, which keep it in the valence. We haven't measured them in RPBE. A frozen 4f shell overstates the lanthanides' contraction. In our r²SCAN tests against measured cells, insulators' volumes were typically 2% too large with Pr or Nd and 1 to 2% too small with Dy to Tm, against 0.5% too large with Y, La or Lu."], "structure": {"cell": {"a": 3.441}, "sites": [["Ho", "1a", 0, 0, 0], ["Rh", "1b", 0.5, 0.5, 0.5]], "relaxed_in": "RPBE", "starting_structure": "a measured one from the Crystallography Open Database", "before_relaxation": {"space_group": "Pm-3m", "cell": {"a": 3.377}, "sites": [["Ho", "1a", 0, 0, 0], ["Rh", "1b", 0.5, 0.5, 0.5]]}}, "values": {"volume_Å3_per_atom": 20.38, "density_g_per_cm3": 10.91, "formation_energy_eV_per_atom": -0.871, "band_gap_eV": 0.0, "magnetic_order_without_4f_moments": "none"}, "measured": ["Measured at an unlisted temperature: a = 3.377 Å (Chamard-Bois et al., Solid State Communications 10, 685, 1972; COD 1523385). The relaxed volume is 5.8% larger."], "notes_on_the_results": {"notes": ["Relaxed HoRh: space group Pm-3m, 2 atoms in the primitive cell, 20.38 Å³ per atom, 10.91 g/cm³", "Neighbours: Ho has 8 Rh at 2.98 Å and 6 Ho at 3.44 Å. Rh has 8 Ho at 2.98 Å and 6 Rh at 3.44 Å.", "Formation energy: −0.871 eV per atom, from hcp Ho (space group P6_3/mmc) and fcc Rh (space group Fm-3m).", "Magnetism: no moments. No lower state came from starting with parallel spins. Ho's 4f moment is left out, since its 4f electrons are held in the core.", "Band gap (RPBE): none, so it is a metal. The density of states at the Fermi level, averaged over about 0.1 eV, is 0.47 per eV per atom."]}, "run_times": {"this_calculation": ["Our DFT code, RPBE single point, 4 runs (2 atoms): from 2 s (256 k-points, spin-polarised) to 2 s (1,372 k-points, spin-polarised, light settings) on 4 vCPUs, summing to 8 s.", "Our DFT code, RPBE relaxation, 2 runs (2 atoms): 6 s (2,916 k-points, 5 steps) and 6 s (5,324 k-points, 4 steps) on 4 vCPUs (AMD EPYC).", "Our DFT code, RPBE single point with band energies (2 atoms, 1,024 k-points, bands at 190 k-points): 4 s on 4 vCPUs (AMD EPYC).", "Together these used 96 vCPU-seconds."]}}